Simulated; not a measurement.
{"formula": "Cu2GeSe3", "space_group": "Imm2", "property": "Bader charges", "method": {"name": "r²SCAN, with Bader's analysis of the density", "program": "our DFT code", "known_error": "In our tests on over 100 crystals, our DFT code's and VASP's mean charges of an element differed by 0.01 e in the median, and by about 0.3 e at most, in perchlorates, where our DFT code's match a calculation with all the electrons."}, "notes": ["A Bader charge is not an oxidation state: in a salt it's usually smaller, and in an alloy it also counts how the atoms share the space.", "Our own script averages the atoms' charges, and gives any maximum of the density on a bond between two like atoms of a non-metal or metalloid to those atoms.", "Electrons between the atoms, as in an electride, count as an atom's unless the density has a maximum there.", "The remaining notes are on the crystal's structure and ground state.", "r²SCAN puts Cu's and Ag's filled d levels too high, so such a compound's gap is typically 0.6 to 1.1 eV too narrow, and can close."], "values": {"mean_charges_e": {"Cu": 0.43, "Ge": 0.91, "Se": -0.59}, "mean_basin_volumes_Å3": {"Cu": 15.0, "Ge": 17.2, "Se": 27.4}}, "structure": {"cell": {"a": 3.986, "b": 11.728, "c": 5.537}, "sites": [["Cu", "4d", 0, 0.3327, 0], ["Ge", "2a", 0, 0, 0.0292], ["Se", "2b", 0, 0.5, 0.2548], ["Se", "4d", 0, 0.1698, 0.2629]], "relaxed_in": "r²SCAN", "starting_structure": "a calculated one from the Materials Project"}, "ground_state": {"method": "r²SCAN", "program": "our DFT code", "energy_above_hull_meV_per_atom": 12, "magnetic_order": "none"}, "run_times": {"this_property": ["Our DFT code, r²SCAN single point with Bader charges (6 atoms, 648 k-points): 30 s on 4 vCPUs (AMD EPYC)."]}}